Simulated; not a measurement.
{"formula": "LaMg2MnH8", "space_group": "P-3m1", "property": "effective masses", "method": {"name": "r²SCAN without spin–orbit coupling or phonons, as the bare bands' conductivity masses, averaged over each edge's carriers at 300 K", "program": "The DFT code and BoltzTraP2 26.3.1", "known_error": "We have no test on the edges of a gap that may lie between d levels, whose masses depend strongly on the functional."}, "notes": ["A carrier's mass is the harmonic mean over directions.", "The distance to the next band is the least at one k-point, among the states within 0.1 eV of the edge.", "The remaining notes are on the crystal's structure and ground state.", "The gap in r²SCAN is typically 20 to 30% too narrow, by our tests."], "caution": "Some of these results are doubtful; see the notes after them.", "structure": {"cell": {"a": 4.542, "c": 6.182}, "sites": [["La", "1a", 0, 0, 0], ["Mg", "2d", "1/3", "2/3", 0.3893], ["Mn", "1b", 0, 0, 0.5], ["H", "2d", "1/3", "2/3", 0.0646], ["H", "6i", 0.1642, 0.8358, 0.6572]], "relaxed_in": "r²SCAN", "starting_structure": "a calculated one from the Alexandria database"}, "values": {"electron_mass_mₑ": 0.7, "electron_masses_by_direction_mₑ": {"in the ab plane": 0.56, "along c": 1.4}, "electron_density_of_states_mass_mₑ": 1.2, "effective_density_of_conduction_states_at_300_K_per_cm3": 3.2e+19, "conduction_bottom_at": "A", "distance_to_the_next_conduction_band_eV": 0.0, "hole_mass_mₑ": 2.8, "hole_masses_by_direction_mₑ": {"in the ab plane": 9.1, "along c": 1.2}, "hole_density_of_states_mass_mₑ": 9.2, "effective_density_of_valence_states_at_300_K_per_cm3": 7e+20, "valence_top_at": "L", "distance_to_the_next_valence_band_eV": 0.05}, "ground_state": {"method": "r²SCAN", "program": "dft", "energy_above_hull_meV_per_atom": 0, "magnetic_order": "none"}, "notes_on_the_results": {"notes": ["Two bands meet at the conduction bottom, to within 5 meV.", "The gap of these bands, 1.20 eV, is well under HSE06's with spin–orbit coupling, 2.02, but HSE06 can overstate the gaps of such compounds, so either may be the nearer."]}, "run_times": {"this_property": ["r²SCAN single point with band energies, 2 runs (12 atoms, 100 k-points): 7 s (bands at 62 k-points) and 7 s (bands at 59 k-points) on 4 vCPUs.", "r²SCAN single point with band energies, 4 runs (12 atoms, 100 k-points): from 4 s (bands at 320 k-points) to 7 s (bands at 282 k-points) on 16 vCPUs (AMD EPYC), summing to 23 s.", "BoltzTraP2, band interpolation and Boltzmann transport (12 atoms, 5 bands, 616 irreducible k-points): 40 s on 4 vCPUs (AMD EPYC).", "Together these used 9.7 vCPU-minutes."]}}